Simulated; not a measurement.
{"formula": "Ca2Mg(BO3)2", "space_group": "R-3m", "property": "refractive index and optical absorption", "method": {"name": "r²SCAN by independent particles, moved to HSE06's gap, without excitons, local fields, phonons or spin–orbit coupling", "program": "dft", "known_error": "In our tests on 54 crystals with direct gaps over 1.2 eV, it missed the refractive index measured below the gap by 3% on average, while Abbe numbers were about a quarter too high, and absorption near the edge was often only half the measured."}, "notes": ["The remaining notes are on the crystal's structure and ground state.", "The gap in r²SCAN is typically 20 to 30% too narrow, by our tests."], "caution": "The crystal's structure or ground state is in some doubt; see the notes after the results.", "structure": {"cell": {"a": 5.052, "c": 15.736}, "sites": [["Ca", "6c", 0, 0, 0.2125], ["Mg", "3a", 0, 0, 0], ["B", "6c", 0, 0, 0.4172], ["O", "18h", 0.1567, 0.8433, 0.5819]], "relaxed_in": "r²SCAN", "starting_structure": "a calculated one from the Open Quantum Materials Database"}, "values": {"refractive_index_at_long_wavelengths": 1.72, "electronic_permittivity": 2.96, "refractive_index_at_589_nm": 1.74, "refractive_index_at_589_nm_by_polarisation": {"across c": 1.77, "along c": 1.68}, "birefringence_at_long_wavelengths": 0.081, "birefringence_at_589_nm": 0.085, "abbe_number": 58, "onset_of_direct_absorption_at_1_per_μm_eV": 6.76, "onset_above_band_gap_eV": 1.01, "onset_of_direct_absorption_at_10_per_μm_eV": 7.18, "direct_absorption_at_589_nm_per_μm": 0, "efficiency_of_an_ideal_solar_cell_0.5_μm_thick_by_direct_absorption_percent": 0.0}, "ground_state": {"method": "r²SCAN", "program": "dft", "energy_above_hull_meV_per_atom": 55, "magnetic_order": "none"}, "notes_on_the_results": {"notes": ["Every transition is moved up by 1.01 eV, which makes the least direct gap 5.76 eV, as in HSE06. That is also its band gap.", "The transition across r²SCAN's least direct gap, at Γ, is forbidden or nearly so: its Kane energy 2|p|²/m is under 0.01 eV. The first transition at that point whose mean Kane energy is 1 eV or more lies 1.29 eV higher.", "Direct absorption that is under 1 per μm, but can still matter in a thick piece, begins at the least direct gap of 5.76 eV.", "Some polarisation reaches 1 per μm at 6.70 eV, and at 7.24 eV all of them do, a spread of 0.54 eV. By axis, it is first reached at 6.70 eV across c and 7.24 eV along c.", "Up to 13 eV, the mean ε₂, smoothed by 0.1 eV, has peaks of 5.1 at 9.4 eV and 2.6 at 11.8 eV.", "The onsets share the error of HSE06's gap. In our tests on crystals other than halides to which it gave 4 to 6 eV, HSE06 missed 14 measured band gaps by 0.4 eV on average, nearly always too narrow, and 28 edges of absorption by as much, either way.", "The remaining notes are on the crystal's structure and ground state.", "Another structure of this formula, one from OQMD in space group C2/m, lies 48 meV per atom below the crystal."]}, "run_times": {"this_property": ["HSE06 single point (11 atoms, 4×4×4 k-mesh): 6 s on 16 vCPUs (AMD EPYC).", "r²SCAN single point with independent-particle optics (11 atoms, 196 k-points, 75 bands, k·p interpolation between the k-points): 36 s on 4 vCPUs (AMD EPYC).", "r²SCAN single point with independent-particle optics (11 atoms, 196 k-points, 1 k-point for the optics, 30 empty bands): 9 s on 4 vCPUs (AMD EPYC).", "Together these used 4.6 vCPU-minutes."]}}